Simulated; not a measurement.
{"series": "Guests making the same hops into vacancies of amorphous Ti₄₇N₃₃O₂₀, in which only the guest changes", "guest": "Ru", "host": "amorphous Ti₄₇N₃₃O₂₀", "what": "One Ru atom on a site of Ti, hopping into a vacancy of that site's element beside it. A real glass needn't diffuse by vacancies, which can close up, above all when it's warm.", "method": "Plane-wave PAW DFT in our DFT code, in neutral cells at the host's own lattice, with a Gaussian smearing of 0.1 eV and no vibrational terms. r²SCAN relaxed the atoms to about 0.025 eV/Å, and ran climbing-image elastic bands to 0.06, at the one k-point (¼, ¼, ¼) and without the program's default test that a top has only one unstable direction. Its energies are single points with a search for lower electronic states, on a shifted 2×2×2 mesh, with a smooth cutoff centred on 540 eV, and are extrapolated to no smearing. PBEsol and RPBE have the same structures, scaled to the host's volume in that functional, with no relaxation or search of their own, so a very low barrier can come out negative. They start from r²SCAN's state, or for a foreign guest from V to Ni afresh, with a moment on it.", "search": "The learned potential PET-MAD-S 1.6 tried 24 random vacancies, each with up to three of its nearest like atoms. 20 stayed open at both ends of a hop with a barrier, and each took its easiest such hop. r²SCAN ran 12 of them for the host's own atom, and these are among those that it confirmed. So they aren't a fair sample of all its sites, and probably favour that atom over a guest. A guest starts from that atom's band. The potential also relaxed three bowed paths for it, and r²SCAN ran the lowest that went another way, if that was about as low. Other neighbours' hops, and the vacancy's way back round the guest, weren't tried.", "definitions": "The substitution energy is that of exchanging a host atom for the guest, with both elements as reservoirs. It and the binding count from any lower state to which the host relaxed once its atom was put back (host_settled_by_eV). A vacancy's formation energy is against its own element too. The binding is positive where the guest makes the vacancy cheaper to form. The barrier is the path's top over its start. The activation over the host's own atom is the guest's barrier, less that atom's on the same hop and less the binding. An element's reference is its crystal, relaxed in each functional: hexagonal close-packed Ru; hexagonal close-packed Ti. A rate is (kT/h) exp(−barrier/kT), with that prefactor assumed, for a guest that is already at the start. It ignores the hop back, and so is no rate of diffusion. Neighbours lie within 0.45 Å of the sum of the two covalent radii. Charges and volumes are Bader's, and are null where the program warned of unstable basins at or beside the guest, and for Be, whose charges proved erratic. Moments are Hirshfeld's, and in a host that is otherwise no magnet a small one on the cell alone may be an artefact. atoms_near lists those within 3.6 Å of the guest, by their x, y and z from it in Å. band is at the one k-point, and gives each image's distance of the guest from its start in Å, and its energy in eV. Of the other bands, an unfinished one was usually stopped as too high, so its top is no saddle, and one to no well ends under 0.05 eV below its top. band's_warnings are the program's own codes. estimated_change_at_a_relaxed_volume_eV comes from the pressures and the bulk modulus, and isn't included in any value.", "lab_check": "This sort of host hasn't been checked. In metallic glasses, changes between guests in the main method's mean activation over the host's own atom missed those in measured activation energies of diffusion by 105% of their size.", "known_errors": "Sites differ, and one guest's barriers in one host scatter by a median 60% of their mean. A missed path leaves a barrier too high. Twice as many bowed paths from another seed moved 48 barriers by a mean of 0.000 eV (0.0% of their mean size). Going from the one k-point to the mesh moved 1309 barriers of voids and vacancies by a mean of 0.05 eV (5% of their mean size), and a 3×3×3 mesh then moved 16 voids' barriers by a mean of 0.02 eV (1% of their mean size). VASP's r²SCAN, on the same structures, differed from 23 barriers by a mean of 0.005 eV (0.5% of their mean size). The test of a top's order left 13 voids' barriers unchanged, 12 of them in metallic glasses. Three more, in trial cells of nitrides, gave no comparison, as the repeat found a lower start. No larger cell was tried.", "the_host": {"cells": "3 periodic cells with no surface, chosen from four or five for a low energy and no strong Bragg peak, though so small a cell can be partly ordered or demixed. Learned potentials quenched them from the melt (NEP89, under 1 GPa, at about 400 K/ps; PET-MAD-S 1.6 at about 700 K/ps), with springs to keep hot anions from pairing. The learned PET-MAD-S 1.6 annealed each briefly and kept whichever of 400 or more local disturbances, swaps of unlike atoms among them, lowered it, and r²SCAN relaxed it to about zero stress. Such a glass can still settle further, and a deposited film can be more porous, less pure or crystalline.", "atoms_in_a_cell": {"N": 40, "O": 24, "Ti": 56}, "in_r²SCAN_without_spin": {"density_g_cm3": 4.66, "one_cell's_rough_bulk_modulus_GPa": 180, "states_at_the_Fermi_level_per_eV_and_atom": 0.39, "mean_Bader_charges_e": {"N": -1.72, "O": -1.32, "Ti": 1.79}}}, "over_the_hops": {"on_Ti_sites": {"substitution_energy_eV": {"count": 4, "mean": {"r²SCAN": 3.16, "PBEsol": 3.28, "RPBE": 2.92}, "r²SCAN's_range": [2.82, 3.43], "r²SCAN's_standard_error": 0.14, "methods'_agreement_beyond_0.05_eV": {"on_each_member's_sign": {"agree": 4, "disagree": 0}, "on_each_pair's_order": {"agree": 4, "disagree": 1, "too_close_to_tell": 1}}}, "binding_to_the_vacancy_eV": {"count": 3, "mean": {"r²SCAN": -0.25, "PBEsol": -0.26, "RPBE": -0.3}, "r²SCAN's_range": [-0.56, -0.04], "r²SCAN's_standard_error": 0.16, "methods'_agreement_beyond_0.05_eV": {"on_each_member's_sign": {"agree": 2, "disagree": 0, "too_close_to_tell": 1}, "on_each_pair's_order": {"agree": 2, "disagree": 0, "too_close_to_tell": 1}}}, "barrier_eV": {"count": 4, "mean": {"r²SCAN": 1.06, "PBEsol": 1.16, "RPBE": 1.08}, "r²SCAN's_range": [0.28, 1.84], "r²SCAN's_standard_error": 0.43, "methods'_agreement_beyond_0.05_eV": {"on_each_member's_sign": {"agree": 4, "disagree": 0}, "on_each_pair's_order": {"agree": 4, "disagree": 1, "too_close_to_tell": 1}}}, "activation_over_the_host's_own_atom_eV": {"count": 3, "mean": {"r²SCAN": 0.16, "PBEsol": 0.12, "RPBE": 0.24}, "r²SCAN's_range": [-0.49, 0.84], "r²SCAN's_standard_error": 0.38, "methods'_agreement_beyond_0.05_eV": {"on_each_member's_sign": {"agree": 3, "disagree": 0}, "on_each_pair's_order": {"agree": 3, "disagree": 0}}}}}, "hops": [{"hop": 1, "cell": 1, "between_sites_of": "Ti", "barrier_eV": {"r²SCAN": 1.84, "PBEsol": 2.0, "RPBE": 1.73}, "end_over_start_eV": {"r²SCAN": 1.23, "PBEsol": 1.69, "RPBE": 1.3}, "substitution_energy_eV": {"r²SCAN": 3.33, "PBEsol": 3.49, "RPBE": 3.1}, "binding_to_the_vacancy_eV": {"r²SCAN": -0.15, "PBEsol": -0.12, "RPBE": -0.16}, "activation_over_the_host's_own_atom_eV": {"r²SCAN": 0.84, "PBEsol": 0.75, "RPBE": 0.75}, "barrier_of_the_host's_own_atom_eV": {"r²SCAN": 1.15, "PBEsol": 1.36, "RPBE": 1.15}, "vacancy's_formation_energy_with_no_guest_eV": {"r²SCAN": 2.46, "PBEsol": 2.42, "RPBE": 1.74}, "log10_of_the_hop's_rate_per_s": {"100 °C": {"r²SCAN": -11.9, "PBEsol": -14.1, "RPBE": -10.5, "spread": 3.6}, "400 °C": {"r²SCAN": -0.6, "PBEsol": -1.8, "RPBE": 0.2, "spread": 2.0}}, "in_r²SCAN": {"with_no_vacancy": {"distance_from_the_site_Å": 0.5, "neighbours": {"N": {"count": 3, "shortest_Å": 2.0, "mean_Å": 2.09}, "O": {"count": 2, "shortest_Å": 2.21, "mean_Å": 2.38}, "Ti": {"count": 8, "shortest_Å": 2.42, "mean_Å": 2.92}}, "charge_e": 0.38, "volume_Å³": 15.5, "moment_μB": 0.0, "cell's_moment_μB": 1.0}, "at_the_start": {"neighbours": {"N": {"count": 3, "shortest_Å": 1.99, "mean_Å": 2.07}, "O": {"count": 1, "shortest_Å": 2.19, "mean_Å": 2.19}, "Ti": {"count": 7, "shortest_Å": 2.41, "mean_Å": 2.88}}, "charge_e": 0.44, "volume_Å³": 15.4, "moment_μB": 0.0, "cell's_moment_μB": 0.9, "atoms_near": "N -0.11 -1.98 -0.15; N -1.43 0.27 1.45; N 1.25 -0.43 -1.70; O 0.51 2.12 -0.20; Ti -0.24 1.39 -1.95; O 2.00 -1.16 1.14; Ti -1.95 -1.81 0.62; Ti -0.59 -1.54 -2.18; Ti -2.63 0.60 -0.68; Ti 1.94 -2.05 -0.76; Ti 0.78 -2.54 1.73; Ti -1.10 -0.94 3.05; N -2.01 2.42 -1.32; Ti 1.60 2.86 1.37"}, "at_the_top": {"neighbours": {"N": {"count": 2, "shortest_Å": 2.01, "mean_Å": 2.22}, "O": {"count": 2, "shortest_Å": 2.18, "mean_Å": 2.37}, "Ti": {"count": 5, "shortest_Å": 2.28, "mean_Å": 2.82}}, "charge_e": 0.21, "volume_Å³": 19.9, "moment_μB": 0.8, "cell's_moment_μB": 0.0, "moment's_size_in_each_method_μB": {"r²SCAN": 0.8, "PBEsol": 0.0, "RPBE": 0.0}, "atoms_near": "N 0.62 -1.29 -1.41; O -0.28 2.13 0.36; Ti -1.19 1.38 -1.36; N -0.97 -2.15 0.57; O 1.12 -1.35 1.86; Ti 1.10 -2.40 0.05; Ti -1.42 -1.68 -1.46; O 2.09 1.53 1.44; Ti 0.71 -0.32 -3.05; N -1.36 0.01 -2.91; N -2.42 0.09 2.13; Ti 0.69 2.70 1.96; Ti -3.51 0.45 0.04"}, "moving_most_across_the_top": "the guest", "at_the_end": {"neighbours": {"N": {"count": 1, "shortest_Å": 1.97, "mean_Å": 1.97}, "O": {"count": 1, "shortest_Å": 2.12, "mean_Å": 2.12}, "Ti": {"count": 7, "shortest_Å": 2.39, "mean_Å": 2.95}}, "charge_e": 0.04, "volume_Å³": 17.3, "moment_μB": 0.0}, "jump_Å": 3.45, "neighbours_left_behind": 9, "other_atoms_that_moved_over_1_Å": [], "band": [[0.0, 0.0], [0.3, 0.64], [1.1, 1.88], [1.8, 1.61], [2.4, 1.77], [2.9, 1.75], [3.4, 1.3], [3.5, 1.28]], "other_bands'_tops_eV": ["1.88"], "moved_with_spin": false, "rise_in_the_cell's_pressure_from_start_to_top_GPa": 0.47, "estimated_change_at_a_relaxed_volume_eV": {"barrier": -0.02}}}, {"hop": 2, "cell": 1, "between_sites_of": "Ti", "barrier_eV": {"r²SCAN": 0.28, "PBEsol": 0.36, "RPBE": 0.49}, "end_over_start_eV": {"r²SCAN": -0.36, "PBEsol": -0.4, "RPBE": -0.23}, "substitution_energy_eV": {"r²SCAN": 3.04, "PBEsol": 3.1, "RPBE": 2.86}, "binding_to_the_vacancy_eV": {"r²SCAN": -0.56, "PBEsol": -0.51, "RPBE": -0.54}, "activation_over_the_host's_own_atom_eV": {"r²SCAN": 0.14, "PBEsol": 0.07, "RPBE": 0.28}, "barrier_of_the_host's_own_atom_eV": {"r²SCAN": 0.71, "PBEsol": 0.8, "RPBE": 0.75}, "vacancy's_formation_energy_with_no_guest_eV": {"r²SCAN": 2.74, "PBEsol": 3.13, "RPBE": 2.19}, "log10_of_the_hop's_rate_per_s": {"100 °C": {"r²SCAN": 9.1, "PBEsol": 8.1, "RPBE": 6.2, "spread": 2.9}, "400 °C": {"r²SCAN": 11.0, "PBEsol": 10.5, "RPBE": 9.5, "spread": 1.5}}, "in_r²SCAN": {"with_no_vacancy": {"distance_from_the_site_Å": 0.4, "neighbours": {"N": {"count": 5, "shortest_Å": 2.1, "mean_Å": 2.22}, "Ti": {"count": 10, "shortest_Å": 2.49, "mean_Å": 2.92}}, "charge_e": 0.34, "volume_Å³": 14.3, "moment_μB": 0.0, "cell's_moment_μB": 1.6}, "at_the_start": {"neighbours": {"N": {"count": 5, "shortest_Å": 2.11, "mean_Å": 2.16}, "Ti": {"count": 8, "shortest_Å": 2.57, "mean_Å": 2.96}}, "charge_e": 0.76, "volume_Å³": 13.9, "moment_μB": 0.2, "cell's_moment_μB": 1.5, "atoms_near": "N -1.66 -0.02 -1.30; N 0.03 -2.04 -0.61; N 1.87 -0.03 -1.02; N 0.03 2.15 0.35; N -1.42 -0.18 1.75; Ti -1.33 1.86 -1.17; Ti 1.54 1.90 -1.12; Ti -2.02 -1.75 -0.60; Ti 0.31 -0.17 2.81; N 2.06 0.08 1.99; Ti -1.43 1.83 1.86; Ti 2.07 -2.09 -0.76; N 0.36 -2.22 2.41; Ti 3.30 0.06 0.37; O -0.06 2.30 -2.48; O -3.07 1.61 0.33; Ti 1.59 2.51 1.84"}, "at_the_top": {"neighbours": {"N": {"count": 4, "shortest_Å": 1.97, "mean_Å": 2.18}, "Ti": {"count": 5, "shortest_Å": 2.4, "mean_Å": 2.83}}, "charge_e": 0.49, "volume_Å³": 18.8, "moment_μB": 0.6, "cell's_moment_μB": 0.5, "moment's_size_in_each_method_μB": {"r²SCAN": 0.6, "PBEsol": 0.0, "RPBE": 0.3}, "atoms_near": "N 1.90 -0.02 0.50; N -2.05 -0.13 -0.49; N -0.09 -2.08 0.63; Ti -1.57 1.81 -0.18; N -0.25 1.93 1.49; Ti 1.51 2.22 0.49; Ti -2.09 -1.72 0.67; N 0.23 -1.69 -2.27; Ti 1.96 -2.11 0.53; Ti -0.22 -3.15 -1.01; O -0.89 2.80 -1.81; Ti 2.15 -1.87 -2.13"}, "moving_most_across_the_top": "the guest", "at_the_end": {"neighbours": {"N": {"count": 4, "shortest_Å": 2.03, "mean_Å": 2.1}, "O": {"count": 1, "shortest_Å": 2.17, "mean_Å": 2.17}, "Ti": {"count": 6, "shortest_Å": 2.61, "mean_Å": 2.81}}, "charge_e": 0.75, "volume_Å³": 15.4, "moment_μB": 0.0, "cell's_moment_μB": 1.1}, "jump_Å": 1.8, "neighbours_left_behind": 6, "other_atoms_that_moved_over_1_Å": [], "band": [[0.0, 0.0], [0.1, 0.24], [0.7, 0.23], [1.3, 0.28], [1.8, -0.44], [1.9, -0.66], [1.9, -0.34], [1.9, -0.34], [1.8, -0.4]], "band's_warnings": ["neb_end_point"], "moved_with_spin": false, "rise_in_the_cell's_pressure_from_start_to_top_GPa": -0.48, "estimated_change_at_a_relaxed_volume_eV": {"barrier": 0.0}}}, {"hop": 3, "cell": 2, "between_sites_of": "Ti", "barrier_eV": {"r²SCAN": 0.36, "PBEsol": 0.33, "RPBE": 0.33}, "end_over_start_eV": {"r²SCAN": -0.46, "PBEsol": -0.22, "RPBE": -0.32}, "substitution_energy_eV": {"r²SCAN": 3.43, "PBEsol": 3.44, "RPBE": 3.09}, "binding_to_the_vacancy_eV": {"r²SCAN": -0.04, "PBEsol": -0.14, "RPBE": -0.21}, "activation_over_the_host's_own_atom_eV": {"r²SCAN": -0.49, "PBEsol": -0.45, "RPBE": -0.29}, "barrier_of_the_host's_own_atom_eV": {"r²SCAN": 0.88, "PBEsol": 0.92, "RPBE": 0.84}, "vacancy's_formation_energy_with_no_guest_eV": {"r²SCAN": 2.26, "PBEsol": 2.71, "RPBE": 1.71}, "log10_of_the_hop's_rate_per_s": {"100 °C": {"r²SCAN": 8.1, "PBEsol": 8.4, "RPBE": 8.4, "spread": 0.3}, "400 °C": {"r²SCAN": 10.5, "PBEsol": 10.7, "RPBE": 10.6, "spread": 0.2}}, "in_r²SCAN": {"with_no_vacancy": {"distance_from_the_site_Å": 0.3, "neighbours": {"N": {"count": 4, "shortest_Å": 2.05, "mean_Å": 2.11}, "O": {"count": 1, "shortest_Å": 2.24, "mean_Å": 2.24}, "Ti": {"count": 10, "shortest_Å": 2.55, "mean_Å": 3.0}}, "charge_e": 0.49, "volume_Å³": 15.0, "moment_μB": 0.0}, "at_the_start": {"neighbours": {"N": {"count": 4, "shortest_Å": 2.04, "mean_Å": 2.13}, "Ti": {"count": 9, "shortest_Å": 2.63, "mean_Å": 3.04}}, "charge_e": 0.39, "volume_Å³": 16.8, "moment_μB": 0.0, "atoms_near": "N 1.04 0.90 -1.51; N -0.34 -1.13 1.72; N 1.88 -0.98 0.04; N -2.25 0.20 0.20; Ti 0.15 2.54 -0.65; Ti -1.78 0.09 2.06; O -1.07 -2.50 -0.76; Ti 1.86 -0.88 -1.94; Ti 1.29 -2.19 1.41; Ti -0.43 0.78 -2.79; Ti -2.67 -1.49 -0.74; N -1.91 -0.46 -2.50; Ti -2.76 1.16 -1.49; N 1.66 1.43 2.57; N -1.34 2.38 -2.01; Ti -0.12 2.49 2.32; Ti 0.83 -0.18 3.34; O -1.20 3.21 0.81; Ti -0.68 -2.05 -2.85"}, "at_the_top": {"neighbours": {"N": {"count": 3, "shortest_Å": 2.02, "mean_Å": 2.04}, "Ti": {"count": 7, "shortest_Å": 2.72, "mean_Å": 2.92}}, "charge_e": 0.27, "volume_Å³": 18.2, "moment_μB": 0.6, "cell's_moment_μB": 1.0, "moment's_size_in_each_method_μB": {"r²SCAN": 0.6, "PBEsol": 0.0, "RPBE": 0.0}, "atoms_near": "N 0.70 0.78 -1.72; N 1.67 -1.11 -0.24; N -0.76 -1.32 1.41; Ti -0.16 2.52 -1.00; Ti 0.95 -2.31 1.10; Ti -2.19 -0.03 1.68; Ti 1.52 -1.02 -2.23; N -2.91 0.08 -0.06; N 1.33 1.33 2.28; Ti 0.46 -0.32 2.94; Ti -0.46 2.37 1.98; O -1.45 -2.61 -1.07; Ti -0.75 0.72 -3.09; O 1.73 2.92 -0.66; O -1.54 3.13 0.49; N -2.20 -0.56 -2.76"}, "moving_most_across_the_top": "the guest", "at_the_end": {"neighbours": {"N": {"count": 4, "shortest_Å": 2.03, "mean_Å": 2.18}, "Ti": {"count": 7, "shortest_Å": 2.51, "mean_Å": 2.79}}, "charge_e": -0.04, "volume_Å³": 17.7, "moment_μB": 0.0}, "jump_Å": 1.33, "neighbours_left_behind": 4, "other_atoms_that_moved_over_1_Å": [], "band": [[0.0, 0.0], [0.2, 0.13], [0.5, 0.36], [0.8, 0.16], [1.2, -0.22], [1.3, -0.4], [1.3, -0.45]], "moved_with_spin": false, "rise_in_the_cell's_pressure_from_start_to_top_GPa": 0.1, "estimated_change_at_a_relaxed_volume_eV": {"barrier": 0.0}}}, {"hop": 4, "cell": 3, "between_sites_of": "Ti", "no_binding": "The guest's places with and without the vacancy are 1.6 Å apart, so the difference between two sites might count as binding.", "barrier_eV": {"r²SCAN": 1.75, "PBEsol": 1.94, "RPBE": 1.74}, "end_over_start_eV": {"r²SCAN": 0.94, "PBEsol": 1.27, "RPBE": 1.06}, "substitution_energy_eV": {"r²SCAN": 2.82, "PBEsol": 3.1, "RPBE": 2.63}, "barrier_of_the_host's_own_atom_eV": {"r²SCAN": 0.94, "PBEsol": 1.1, "RPBE": 1.04}, "vacancy's_formation_energy_with_no_guest_eV": {"r²SCAN": 1.98, "PBEsol": 2.32, "RPBE": 1.37}, "log10_of_the_hop's_rate_per_s": {"100 °C": {"r²SCAN": -10.7, "PBEsol": -13.3, "RPBE": -10.6, "spread": 2.7}, "400 °C": {"r²SCAN": 0.1, "PBEsol": -1.4, "RPBE": 0.1, "spread": 1.5}}, "in_r²SCAN": {"with_no_vacancy": {"distance_from_the_site_Å": 0.7, "neighbours": {"N": {"count": 4, "shortest_Å": 2.06, "mean_Å": 2.16}, "Ti": {"count": 9, "shortest_Å": 2.43, "mean_Å": 2.77}}, "charge_e": -0.17, "volume_Å³": 15.5, "moment_μB": 0.0, "cell's_moment_μB": 1.5}, "at_the_start": {"neighbours": {"N": {"count": 4, "shortest_Å": 1.99, "mean_Å": 2.07}, "Ti": {"count": 7, "shortest_Å": 2.56, "mean_Å": 2.8}}, "charge_e": 0.56, "volume_Å³": 15.6, "moment_μB": 0.0, "cell's_moment_μB": 0.0, "atoms_near": "N 1.99 -0.07 -0.02; N -1.90 -0.15 -0.66; N 0.03 -2.02 0.58; N 0.30 2.12 -0.39; Ti -1.46 1.67 -1.28; Ti -0.42 2.16 1.60; Ti 2.00 -1.90 0.61; Ti -0.72 -1.40 2.38; Ti -1.83 -2.18 -0.16; Ti 2.16 1.87 0.27; Ti -2.62 0.39 1.23; N -1.09 0.63 2.74; N 1.47 1.54 2.18; O -0.70 0.91 -2.91; O -2.21 2.19 0.60; O -1.00 -2.74 -1.86; N -2.54 -1.66 1.69; Ti 3.00 -0.22 -1.84"}, "at_the_top": {"neighbours": {"N": {"count": 3, "shortest_Å": 1.98, "mean_Å": 2.07}, "O": {"count": 3, "shortest_Å": 2.16, "mean_Å": 2.39}, "Ti": {"count": 5, "shortest_Å": 2.53, "mean_Å": 2.91}}, "charge_e": 0.94, "volume_Å³": 14.3, "moment_μB": 0.3, "cell's_moment_μB": 1.1, "moment's_size_in_each_method_μB": {"r²SCAN": 0.3, "PBEsol": 0.0, "RPBE": 0.0}, "atoms_near": "N -1.83 0.41 0.64; N 1.78 0.51 0.76; O -0.52 1.34 -1.60; N 0.01 -1.35 1.75; O -0.98 -2.18 -0.69; Ti -1.24 2.21 0.10; O 1.57 -1.17 -1.61; Ti -1.88 -1.61 1.04; Ti 1.96 -1.19 1.75; Ti 3.02 0.38 -0.78; N 0.39 3.00 0.90; Ti 0.33 -2.52 -2.10; O -1.05 -1.41 -2.94; Ti 2.16 2.39 1.40; Ti -1.51 0.48 -3.21; Ti -3.54 0.23 -0.52"}, "moving_most_across_the_top": "the guest", "at_the_end": {"neighbours": {"N": {"count": 2, "shortest_Å": 2.02, "mean_Å": 2.08}, "O": {"count": 3, "shortest_Å": 2.1, "mean_Å": 2.25}, "Ti": {"count": 6, "shortest_Å": 2.51, "mean_Å": 2.84}}, "charge_e": 0.48, "volume_Å³": 15.8, "moment_μB": 0.0, "cell's_moment_μB": 0.9}, "jump_Å": 1.78, "neighbours_left_behind": 6, "other_atoms_that_moved_over_1_Å": [], "band": [[0.0, 0.0], [0.3, 0.67], [0.8, 1.61], [1.3, 1.76], [1.7, 1.66], [1.9, 1.33], [1.8, 1.26], [1.8, 1.37], [1.8, 1.04]], "moved_with_spin": false, "rise_in_the_cell's_pressure_from_start_to_top_GPa": 0.6, "estimated_change_at_a_relaxed_volume_eV": {"barrier": -0.02}}}], "run_times": ["r²SCAN relaxations and elastic bands in our DFT code, for a hop into a vacancy, 4 runs (119 atoms): 23 to 35 s each on one H200.", "searches for lower electronic states, and single points in r²SCAN, PBEsol and RPBE, in our DFT code, 11 runs (119 to 120 atoms): 40 to 276 s each on one H200.", "a search for paths on the learned potential PET-MAD-S 1.6, 4 runs (119 atoms): 522 to 733 s each on 4 vCPUs (Intel Xeon).", "r²SCAN relaxations and elastic bands in our DFT code, for a hop into a vacancy, 4 runs (119 atoms): 645 to 1,668 s each on 16 vCPUs (AMD EPYC).", "r²SCAN relaxations in our DFT code, of a guest on the host's site, 4 runs (120 atoms): 133 to 169 s each on 8 vCPUs (AMD EPYC, Intel Xeon).", "searches for lower electronic states, and single points in r²SCAN, PBEsol and RPBE, in our DFT code, 4 runs (120 atoms): 1,291 to 3,719 s each on 16 vCPUs (AMD EPYC, Intel Xeon).", "r²SCAN relaxation of an element's crystal in our DFT code, 2 runs (2 atoms): 15 to 23 s each on 8 vCPUs (AMD EPYC).", "PBEsol relaxation of an element's crystal in our DFT code, 2 runs (2 atoms): 12 to 19 s each on 8 vCPUs (AMD EPYC).", "RPBE relaxation of an element's crystal in our DFT code, 2 runs (2 atoms): 12 to 15 s each on 8 vCPUs (AMD EPYC)."]}